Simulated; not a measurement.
{"what": "The passage of one Li atom through graphene with no defect, at 2% biaxial tension.", "series": ["Metals through graphene with no defect, at 2% biaxial tension (the metal changes)", "Li through graphene with no defect, under biaxial tension (the strain changes)"], "method": "Plane-wave PAW DFT in our DFT code, with a smooth cutoff about 390 eV, Gaussian smearing of 0.05 eV, a dipole correction and a search for lower electronic states at each minimum and top. Structures, and every value that names no other method, are from r²SCAN+rVV10 on a shifted 2×2 k-mesh, at its own lattice constant. The values of HSE06+rVV10, rev-vdW-DF2, RPBE are single points at those structures, and not their own minima or saddles. HSE06's rVV10 has our DFT code's own fitted damping. RPBE has no dispersion. VASP 6.6.1 repeated r²SCAN+rVV10's single points with its own PAW datasets, at 600 eV. Each value under energies includes the change that r²SCAN+rVV10 gave on a shifted 4×4 k-mesh. The periodic cell is neutral, with one guest, and the sheet free-standing, with no substrate, metal film or field. Energies are static, with no zero-point or thermal terms, and with collinear spin and no spin–orbit coupling.", "search": "The learned potential PET-MAD-S 1.6 proposed the structures: it dropped the atom on up to ten spots of each face (or of one, where they're alike) and put it at 16 random places in the sheet, all within 2.3 Å of the cell's middle, and relaxed 6 ways through, of which 1 had its minima relaxed in DFT. The minima and tops given here were then relaxed in r²SCAN+rVV10, with every atom free and the cell fixed, the tops by a climbing elastic band. The atom was also dropped on any of the usual sites that those lacked in r²SCAN+rVV10 itself. The path is the lowest over all those hops, which may be joined through copies by symmetry. Hops that looked far lower than the highest weren't climbed. No path was tried on which the atom stays behind in place of one of the sheet's, so a lower route may exist.", "lab_check": "The barriers are unchecked, as we found no measured one for a metal's passage through a known opening. Against related measurements, mostly on supported sheets or bulk crystals, r²SCAN+rVV10 missed two of our marks. Taking a top under the free atom's energy plus 0.3 eV as passable, it gave 4 of 5 reported outcomes (3 of them inferred with DFT's help), but not the only one that was blocked, Au at bilayer silica. For K on graphene it gave a binding 46% (0.46 eV) stronger, and a height just over 7% lower, than those on graphite, against marks of 25% and 7%. It met our marks on 6 bond lengths in graphene's holes (1.2% off on average; 4 are EXAFS fits of N-doped carbon powders) and on adatoms' sites and magnetism (5 of 6 right, but not Co's site).", "known_errors": "The search can miss a lower path or minimum. A second one, with other random starts and twice the effort, moved 5 of 58 random cases' barriers by over 0.1 eV: one down by 0.4 eV (53%), and four up by 8 to 14%. Another learned potential led DFT to a barrier over 0.1 eV lower in 2 of 27 (by 4 to 5%), and to such a deeper minimum in 1 of 28 (by 7% of its binding). Cells about twice as large moved 10 barriers by 0.05 eV on average (1.5% of their mean, but 45% of the smallest), and their binding energies by up to 7%, though the cases that depend most on the k-mesh weren't among them. In 4 cases VASP, on the same structures, differed by up to 0.02 eV in the barrier (at most 8%) and up to 0.13 eV in the binding energy (29% of that one).", "definitions": "A minimum counts if the guest has pulled none of the sheet's atoms from its place, or else only where no other was found. A landing is the lowest such one that an atom dropped from that side relaxed into, which can lie within the sheet, or at which the proposed paths stopped at over 0.5 Å from the middle on that side, if the way from there has the same top. A barrier is the path's top over that landing, so it leaves out the energy to get away again afterwards. The binding energy is the free atom's and the empty sheet's, less that of the deepest minimum that counts, which needn't lie on the path. A height is over the sheet's middle plane, as that lies about the atom. The solid metal is bcc Li.", "empty_sheet": {"cell": "C72", "unstrained_lattice_constant_A": 2.455, "faces_are_alike": true, "widest_straight_channel_radius_to_the_nuclei_A": 1.45, "buckling_A": 0.0, "cell_moment_muB": {"r²SCAN+rVV10": 0.0, "HSE06+rVV10": 0.0, "rev-vdW-DF2": 0.0, "RPBE": 0.0, "r²SCAN+rVV10 in VASP": 0.0}, "work_function_of_the_upper_face_eV": 4.44}, "free_atom_moment_muB": {"r²SCAN+rVV10": 1.0, "HSE06+rVV10": 1.0, "rev-vdW-DF2": 1.0, "RPBE": 1.0, "r²SCAN+rVV10 in VASP": 1.0}, "energies": {"barrier_from_above_eV": {"r²SCAN+rVV10": 6.67, "HSE06+rVV10": 6.64, "rev-vdW-DF2": 6.62, "RPBE": 6.76, "r²SCAN+rVV10 in VASP": 6.76}, "binding_energy_eV": {"r²SCAN+rVV10": 1.58, "HSE06+rVV10": 1.52, "rev-vdW-DF2": 1.5, "RPBE": 1.22, "r²SCAN+rVV10 in VASP": 1.58}, "top_over_the_free_atom_eV": {"r²SCAN+rVV10": 5.09, "HSE06+rVV10": 5.13, "rev-vdW-DF2": 5.12, "RPBE": 5.54, "r²SCAN+rVV10 in VASP": 5.18}, "deepest_minimum_over_the_solid_metal_eV": {"r²SCAN+rVV10": 0.04}, "top_over_the_solid_metal_eV": {"r²SCAN+rVV10": 6.71}}, "agreement": {"barrier_from_above": "The 4 functionals span 0.14 eV (2% of r²SCAN+rVV10's value), and agree on the sign.", "binding_energy": "The 4 functionals span 0.36 eV (23% of r²SCAN+rVV10's value), and agree on the sign.", "top_over_the_free_atom": "The 4 functionals span 0.45 eV (9% of r²SCAN+rVV10's value), and agree on the sign."}, "rates": {"about": "log₁₀ of the passages a second of an atom at the upper landing, by Arrhenius's law with an assumed, and not calculated, attempt frequency of 10¹³ per second. It leaves out getting away on the far side, and the atom's leaving by easier ways.", "at_100_C": {"r²SCAN+rVV10": -77.1, "HSE06+rVV10": -76.7, "rev-vdW-DF2": -76.4, "RPBE": -78.3, "spread_in_decades": 1.9}, "at_400_C": {"r²SCAN+rVV10": -36.9, "HSE06+rVV10": -36.7, "rev-vdW-DF2": -36.6, "RPBE": -37.6, "spread_in_decades": 1.0}}, "landing_from_above": {"height_A": 1.72, "nearest_neighbours_A": {"C": [2.25, 2.25, 2.25, 2.25, 2.25, 2.25]}, "guest_hirshfeld_moment_muB": 0.0, "guest_bader_charge_e": 0.92, "largest_move_of_a_sheet_atom_A": 0.01, "cell_moment_muB": {"r²SCAN+rVV10": 0.0, "HSE06+rVV10": 0.81, "rev-vdW-DF2": 0.0, "RPBE": 0.0, "r²SCAN+rVV10 in VASP": 0.0}, "about_the_moments": "On so coarse a k-mesh a hybrid can give a sheet with little or no gap a false moment.", "work_function_of_the_upper_face_eV": 3.13}, "top_of_the_path": {"height_A": -0.0, "nearest_neighbours_A": {"C": [1.57, 1.57, 1.57, 1.57, 1.57, 1.57]}, "guest_hirshfeld_moment_muB": 0.0, "guest_bader_charge_e": 0.79, "largest_move_of_a_sheet_atom_A": 0.12, "cell_moment_muB": {"r²SCAN+rVV10": 0.0, "HSE06+rVV10": 0.84, "rev-vdW-DF2": 0.0, "RPBE": 0.0, "r²SCAN+rVV10 in VASP": 0.0}, "about_the_moments": "On so coarse a k-mesh a hybrid can give a sheet with little or no gap a false moment.", "work_function_of_the_upper_face_eV": 3.77, "energy_of_bending_the_sheet_alone_eV": 1.75}, "path": {"about": "From above to below, in r²SCAN+rVV10, without the finer mesh. Energies count from the landing from above, and the images' include the smearing's entropy.", "steps": [{"minimum_eV": 0.0, "height_A": 1.72, "nearest_neighbours_A": {"C": [2.25, 2.25, 2.25, 2.25, 2.25, 2.25]}}, {"hop": "climbed", "top_eV": 6.67, "images_height_A": [1.72, 1.01, -0.0, -0.69, -1.38, -1.72], "images_eV": [0.0, 1.6, 6.67, 3.61, 0.32, 0.0], "images_cell_moment_muB": [0, 0, 0, 0, 0, 0]}, {"minimum_eV": 0.0, "height_A": -1.72, "nearest_neighbours_A": {"C": [2.25, 2.25, 2.25, 2.25, 2.25, 2.25]}}]}, "structures": {"about": "Cartesian positions in Å, from r²SCAN+rVV10, of the guest and of 24 of the sheet's atoms about its way.", "cell": [[15.023, 0.0, 0.0], [-7.512, 13.01, 0.0], [0.0, 0.0, 14.0]], "empty": ["C 0.00 1.45 0.00", "C 1.25 0.72 0.00", "C -1.25 3.61 0.00", "C 0.00 2.89 0.00", "C 2.50 -2.89 0.00", "C 1.25 -0.72 0.00", "C 2.50 -1.45 0.00", "C 2.50 1.45 0.00", "C 3.76 0.72 0.00", "C 1.25 3.61 0.00", "C 2.50 2.89 0.00", "C 3.76 -0.72 0.00", "C -3.76 0.72 0.00", "C -2.50 -2.89 0.00", "C -1.25 -3.61 0.00", "C -3.76 -0.72 0.00", "C -2.50 -1.45 0.00", "C -2.50 1.45 0.00", "C -1.25 0.72 0.00", "C -2.50 2.89 0.00", "C 0.00 -2.89 0.00", "C 1.25 -3.61 0.00", "C -1.25 -0.72 0.00", "C 0.00 -1.45 0.00"], "landing_from_above": ["Li 0.00 0.00 1.71", "C 0.00 1.46 -0.01", "C 1.26 0.73 -0.01", "C -1.25 3.62 0.00", "C 0.00 2.90 0.00", "C 2.51 -2.90 0.00", "C 1.26 -0.73 -0.01", "C 2.51 -1.45 0.00", "C 2.51 1.45 0.00", "C 3.76 0.72 0.00", "C 1.25 3.62 0.00", "C 2.51 2.90 0.00", "C 3.76 -0.72 0.00", "C -3.76 0.72 0.00", "C -2.51 -2.90 0.00", "C -1.25 -3.62 0.00", "C -3.76 -0.72 0.00", "C -2.51 -1.45 0.00", "C -2.51 1.45 0.00", "C -1.26 0.73 -0.01", "C -2.51 2.90 0.00", "C 0.00 -2.90 0.00", "C 1.25 -3.62 0.00", "C -1.26 -0.73 -0.01", "C 0.00 -1.46 -0.01"], "top_of_the_path": ["Li 0.00 0.00 0.00", "C 0.00 1.57 0.00", "C 1.36 0.78 0.00", "C -1.27 3.65 0.00", "C 0.00 2.96 0.00", "C 2.53 -2.92 0.00", "C 1.36 -0.78 0.00", "C 2.56 -1.48 0.00", "C 2.56 1.48 0.00", "C 3.80 0.72 0.00", "C 1.27 3.65 0.00", "C 2.53 2.93 0.00", "C 3.80 -0.72 0.00", "C -3.80 0.72 0.00", "C -2.53 -2.93 0.00", "C -1.27 -3.65 0.00", "C -3.80 -0.72 0.00", "C -2.56 -1.48 0.00", "C -2.56 1.48 0.00", "C -1.36 0.78 0.00", "C -2.53 2.92 0.00", "C 0.00 -2.96 0.00", "C 1.27 -3.65 0.00", "C -1.36 -0.78 0.00", "C 0.00 -1.57 0.00"]}, "run_times": ["relaxation with r²SCAN+rVV10 in our DFT code (2 atoms): 4 s on 8 vCPUs (AMD EPYC).", "starting structures, relaxed by the learned potential PET-MAD-S 1.6 (72 atoms): 87 s on 4 vCPUs (AMD EPYC).", "r²SCAN+rVV10 relaxations in our DFT code, with searches for lower electronic states, 6 runs (72 to 73 atoms): 94 to 391 s each on 16 vCPUs (AMD EPYC, AMD EPYC 9755, Intel Xeon).", "a search for resting places and paths, by the learned potential PET-MAD-S 1.6 (73 atoms): 280 s on 8 vCPUs (AMD EPYC).", "r²SCAN+rVV10 climbing elastic band in our DFT code, with a search for lower electronic states at its top (73 atoms): 233 s on 16 vCPUs (AMD EPYC).", "single points in our DFT code, with searches for lower electronic states, by r²SCAN+rVV10, rev-vdW-DF2, RPBE, 4 runs (1 to 73 atoms): 26 to 521 s each on 16 vCPUs (AMD EPYC, Intel Xeon 6975P-C).", "HSE06+rVV10 single point in our DFT code, started from r²SCAN+rVV10's, with searches for lower electronic states, 2 runs (73 atoms): 35 to 44 s each on one H100.", "single points in our DFT code, with searches for lower electronic states, by r²SCAN+rVV10 (72 atoms): 132 s on 16 vCPUs (Intel Xeon).", "HSE06+rVV10 single point in our DFT code, started from r²SCAN+rVV10's, with searches for lower electronic states, 2 runs (1 to 72 atoms): 13 to 19 s each on one H200.", "r²SCAN+rVV10 relaxation of the solid metal in our DFT code (1 atoms): 7 s on 8 vCPUs (AMD EPYC)."]}